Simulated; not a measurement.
{"formula": "La2PtAu", "space_group": "P2_1/m", "property": "Bader charges", "method": {"name": "r²SCAN, with Bader's analysis of the density", "program": "our DFT code", "known_error": "In our tests on over 100 crystals, our DFT code's and VASP's mean charges of an element differed by 0.01 e in the median, and by about 0.3 e at most, in perchlorates, where our DFT code's match a calculation with all the electrons."}, "notes": ["A Bader charge is not an oxidation state: in a salt it's usually smaller, and in an alloy it also counts how the atoms share the space.", "Our own script averages the atoms' charges, and gives any maximum of the density on a bond between two like atoms of a non-metal or metalloid to those atoms.", "Electrons between the atoms, as in an electride, count as an atom's unless the density has a maximum there.", "The values leave out spin–orbit coupling."], "structure": {"cell": {"a": 6.126, "b": 4.605, "c": 8.003, "beta": 109.94}, "sites": [["La", "2e", 0.2246, 0.25, 0.4395], ["La", "2e", 0.2336, 0.25, 0.9251], ["Pt", "2e", 0.6877, 0.25, 0.2947], ["Au", "2e", 0.6797, 0.25, 0.7936]], "relaxed_in": "r²SCAN", "starting_structure": "a calculated one from the Open Quantum Materials Database"}, "values": {"mean_charges_e": {"La": 1.5, "Pt": -1.65, "Au": -1.35}, "mean_basin_volumes_Å3": {"La": 22.7, "Pt": 30.6, "Au": 30.2}}, "ground_state": {"method": "r²SCAN", "program": "our DFT code", "energy_above_hull_meV_per_atom": 0, "magnetic_order": "none"}, "run_times": {"this_property": ["Our DFT code, r²SCAN single point with Bader charges (8 atoms, 420 k-points): 20 s on 16 vCPUs (Intel Xeon)."]}}